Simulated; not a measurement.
{"formula": "NaPdF4", "space_group": "P2_1/c", "property": "magnetic ordering temperature, exchange couplings and magnons", "method": {"name": "r²SCAN fit to collinear orders' energies, with a classical Monte Carlo", "program": "The DFT code and UppASD 6.0.2", "known_error": "On insulators in our tests, it came within a quarter of the measured ordering temperature for 8 of 17, and was mostly too high."}, "notes": ["These values belong to the calculated collinear order, which may well not be the real one, and another order would have others.", "The couplings are from the energies of collinear orders, with the relaxed crystal held. 21 runs were made, in cells of up to 24 atoms. The k-meshes have 60 to 120 points.", "The Curie–Weiss temperature is much rougher than an ordering temperature, and can have the wrong sign where couplings compete.", "A coupling's neighbours are the number of such pairs that an atom of its first site has, on average.", "With the same couplings, quantum spins S would have mean-field and Curie–Weiss temperatures (S + 1)/S times as large as these classical ones.", "The remaining notes are on the crystal's structure and ground state.", "r²SCAN can choose the wrong magnetic order, or give one to a crystal that really has none."], "caution": "Some of these results are doubtful; see the notes after them.", "structure": {"cell": {"a": 5.89, "b": 4.936, "c": 5.946, "beta": 109.65}, "sites": [["Na", "2a", 0, 0, 0], ["Pd", "2d", 0.5, 0, 0.5], ["F", "4e", 0.1879, 0.1706, 0.3727], ["F", "4e", 0.3624, 0.7363, 0.673]], "relaxed_in": "r²SCAN", "starting_structure": "a calculated one from the Open Quantum Materials Database"}, "values": {"neel_temperature_K": 54, "mean_field_temperature_K": 138, "curie_weiss_temperature_K": -147, "model_keeps_the_order": true, "magnon_bandwidth_meV": 74, "fastest_magnon_speed_km_per_s": 31, "mean_spins_with_what_they_induce_μB": {"Pd": 1.0}, "chief_couplings": [{"pair": "Pd–Pd", "distance_Å": 3.86, "neighbours": 4, "spins": "opposed", "J_meV": -9.2}, {"pair": "Pd–Pd", "distance_Å": 7.73, "neighbours": 2, "spins": "parallel", "J_meV": -0.6}]}, "ground_state": {"method": "r²SCAN", "program": "dft", "energy_above_hull_meV_per_atom": 11, "magnetic_order": "antiferromagnetic"}, "notes_on_the_results": {"notes": ["They are fitted to E = −Σ J e·e over pairs of unit vectors, so a positive J favours parallel spins. There are 8 couplings, out to 7.7 Å, which take in those of longer bonds. Of the couplings, 6 are too small to tell from none, and taken as none. The fit has no separate term for 2 bonds within that reach, the shortest at 7.68 Å, so their couplings are either missing or taken in by others. The fit misses the energies by 0.55 meV per spin, where those energies span 37 meV per spin. With only 7 of the couplings it misses by 0.68, so the others may be standing in for something else, and the results are rough.", "All of one atom's couplings add up to: Pd +35.6 meV. In such a sum each counts as positive where it favours this order. In the model, parallel spins lie 37 meV per spin above this order, with the structure held.", "In the model this order is stable against every small turn, so no spiral, canting or other order lies lower.", "In one direction its order has next to no stiffness, since its layers or chains are hardly coupled or since couplings cancel, and a lone layer or chain of such spins never quite orders. So the Monte Carlo's figure is only an estimate: the temperature at which the order spreads across the finite sample that was simulated, or across one of its layers. Whether and where the real crystal orders would depend on its anisotropy and on quantum fluctuations, which are left out.", "The magnons are from linear spin-wave theory without anisotropy. The long waves' speed in the slowest direction couldn't be settled.", "The remaining notes are on the crystal's structure and ground state.", "Without a U, the gap in r²SCAN of a compound with moments on an open d shell can be several times too narrow."]}, "run_times": {"this_property": ["r²SCAN single point, 20 runs (spin-polarised): from 6 s to 31 s (both of those: 24 atoms, 60 k-points) on 16 vCPUs, summing to 4.8 min.", "r²SCAN single point (12 atoms, 120 k-points, spin-polarised): 20 s on 4 vCPUs (Intel Xeon).", "UppASD, classical Heisenberg Monte Carlo temperature scan with the model's ground state and spin waves (2 spins and 6 couplings per cell, supercells of some thousands of spins): 24 s on 16 vCPUs (Intel Xeon).", "Together these used 84 vCPU-minutes."]}}